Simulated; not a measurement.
{"formula": "Ca2CrNbO6", "space_group": "P2_1/c", "property": "dielectric response", "method": {"name": "r²SCAN+U (U = 1 eV on Cr) finite displacements for the vibrations and the Born charges, by forces and Berry phases, and HSE06 perturbation theory for the electronic permittivity, at 0 K, in its magnetic order", "program": "dft", "known_error": "In our tests of this method on magnetic insulators in which HSE06 gave a value, most of them with a U, the electronic permittivity was typically 5% from the measured one (12 crystals, whose mean errors reached 10%), and the static one typically 7% (15, many measured at room temperature, whose mean errors reached 21%)."}, "notes": ["Perturbation theory here doesn't take r²SCAN with spin, so the electronic permittivity is HSE06's, on the same structure.", "The indices and the reflectance, at normal incidence, hold well below the gap and above the vibrations, and the polarisability is by Clausius and Mossotti's relation. A single permittivity is a mean over directions, and the single index and the reflectance follow from the mean electronic permittivity. The principal indices are listed lowest first, and the birefringence is their spread.", "Tensors have x along a and y in the plane of a and b, and a Born tensor is that of the atom at its site's listed position, with a row for each direction of the field. An element's sites are numbered in the structure's order.", "The listed frequencies are harmonic, at Γ and transverse, with each degenerate set given once. Stability away from Γ wasn't calculated.", "The remaining notes are on the crystal's structure and ground state.", "In our tests on oxides, the gap in r²SCAN with a U missed measured ones by 0.5 eV on average, and was about as often too wide as too narrow.", "r²SCAN+U can choose the wrong magnetic order, or give one to a crystal that really has none."], "structure": {"cell": {"a": 5.403, "b": 5.518, "c": 9.39, "beta": 124.93}, "sites": [["Ca", "4e", 0.2382, 0.0462, 0.7486], ["Cr", "2a", 0, 0, 0], ["Nb", "2d", 0.5, 0, 0.5], ["O", "4e", 0.1634, 0.2069, 0.4573], ["O", "4e", 0.2494, 0.7084, 0.4551], ["O", "4e", 0.3339, 0.0234, 0.25]], "relaxed_in": "r²SCAN+U (U = 1 eV on Cr)", "starting_structure": "a calculated one from the Open Quantum Materials Database"}, "values": {"static_permittivity": 22.2, "electronic_permittivity": 4.63, "ionic_permittivity": 17.6, "refractive_index": 2.15, "principal_refractive_indices": [2.142, 2.157, 2.158], "birefringence": 0.016, "reflectance_below_the_gap": 0.134, "electronic_polarisability_Å3_per_formula_unit": 15.0, "static_permittivity_tensor": [[21.7, 0, 0.5], [0, 21.7, 0], [0.5, 0, 23.3]], "electronic_permittivity_tensor": [[4.61, 0, 0.03], [0, 4.66, 0], [0.03, 0, 4.63]], "born_charges_e": [{"site": "Ca", "mean": 2.45, "tensor": [[2.49, 0.13, 0.07], [0.18, 2.45, 0.01], [-0.05, 0.09, 2.42]]}, {"site": "Cr", "mean": 3.88, "tensor": [[3.83, 0.25, -0.31], [-0.18, 3.94, 0.04], [0.27, 0.1, 3.88]]}, {"site": "Nb", "mean": 7.29, "tensor": [[7.29, 0.56, 0.74], [-0.37, 7.3, -0.06], [-0.53, -0.21, 7.29]]}, {"site": "O1", "mean": -2.67, "tensor": [[-3.31, 1.3, -0.23], [1.5, -2.98, 0.14], [-0.12, 0.02, -1.71]]}, {"site": "O2", "mean": -2.69, "tensor": [[-2.9, -1.49, -0.24], [-1.37, -3.46, -0.33], [-0.09, -0.2, -1.72]]}, {"site": "O3", "mean": -2.68, "tensor": [[-1.84, 0, 0.18], [0.11, -1.63, 0.07], [0.39, 0.18, -4.57]]}], "infrared_active_frequencies_cm-1": [118, 132, 152, 166, 186, 195, 199, 213, 221, 259, 279, 281, 292, 295, 315, 319, 331, 332, 335, 343, 380, 383, 383, 391, 448, 450, 508, 527, 542, 546, 551, 557, 562], "permittivity_that_each_adds": [0.0, 0.09, 0.13, 1.38, 0.09, 1.06, 0.06, 0.96, 1.14, 0.13, 0.12, 0.88, 0.56, 2.1, 1.87, 0.73, 0.02, 0.53, 0.8, 0.87, 0.24, 0.38, 0.46, 0.8, 0.05, 0.02, 0.0, 0.01, 0.74, 0.0, 0.02, 0.76, 0.6], "other_optical_frequencies_cm-1": [154, 171, 184, 195, 199, 203, 221, 243, 255, 285, 324, 349, 353, 374, 447, 449, 455, 481, 598, 601, 608, 747, 788, 805], "highest_polar_longitudinal_frequency_cm-1": 790}, "ground_state": {"method": "r²SCAN+U", "program": "dft", "energy_above_hull_meV_per_atom": 0, "magnetic_order": "antiferromagnetic"}, "notes_on_the_results": {"notes": ["Of the 17.6 that the ions add to the mean permittivity, 2.10 comes from the vibration at 295 cm⁻¹ (kinetic energy 52% O and 36% Nb) and 1.87 from that at 315 cm⁻¹ (44% O, 33% Nb and 16% Cr). The lowest vibration that adds 0.1 or more is at 152 cm⁻¹ (77% Ca), and adds 0.13. The polar vibrations' mean frequency, weighted by what each adds and taken over inverse squares, is 268 cm⁻¹.", "The lowest optical vibration's kinetic energy is 44% Nb, 30% Ca and 19% O, and the highest one's 100% O.", "The structure's symmetry forbids piezoelectricity.", "For comparison, the crystal was relaxed again and calculated wholly in PBEsol, with a U of 2.8 eV on Cr. Its volume there is 1.3% smaller. That gives a mean electronic permittivity of 5.67 and a static one of 23.0, with the lowest vibration at 115 cm⁻¹. That relaxation, and any run in PBEsol with phonons or Berry phases, count in this record's times, but not in its values."]}, "run_times": {"this_property": ["r²SCAN+U finite-difference Γ-point phonons with their ground state (20 atoms, 72 k-points, spin-polarised): 26 min on 16 vCPUs (AMD EPYC).", "r²SCAN+U single point with Berry-phase polarisation, 31 runs (20 atoms, 144 k-points, spin-polarised): 86 s to 2.4 min each on 16 vCPUs, summing to 58 min.", "HSE06 single point (20 atoms, 24 k-points, spin-polarised): 33 s on 16 vCPUs (AMD EPYC).", "HSE06 DFPT permittivity and Born charges with their ground state (20 atoms, 24 k-points, spin-polarised): 11 min on 32 vCPUs (AMD EPYC).", "PBEsol+U single point (20 atoms, 36 k-points, spin-polarised): 15 s on 4 vCPUs (AMD EPYC).", "PBEsol+U single point (20 atoms, 200 k-points, spin-polarised): 32 s on 16 vCPUs (AMD EPYC).", "PBEsol+U relaxation (20 atoms, 36 k-points, spin-polarised, 5 steps): 10 s on 16 vCPUs (AMD EPYC).", "PBEsol+U single point with band energies, 3 runs (20 atoms, 200 k-points, spin-polarised): from 16 s (bands at 15 k-points) to 32 s (bands at 153 k-points) on 16 vCPUs (AMD EPYC), summing to 77 s.", "PBEsol+U DFPT Γ-point phonons, permittivity and Born charges with their ground state (20 atoms, 72 k-points, 288-point k-mesh for the field's response in a reduced basis, spin-polarised): 33 min on 16 vCPUs (AMD EPYC).", "Together these used 38 vCPU-hours."]}}